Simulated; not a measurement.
{"formula": "NaCa2PbCl8", "space_group": "P2/m", "property": "relaxed structure and formation energy", "method": {"name": "r²SCAN+rVV10", "program": "dft"}, "notes": ["A learned potential took the relaxation's first steps, and DFT finished it. No distortion of lower symmetry was looked for, except any that an order of spins or orbitals brings, so the crystal may be unstable against one.", "The values with spin–orbit coupling rest on a further run, with no atom moved and the spins started along c. All the others leave it out. In our tests on four compounds of Pb, formation energies lay 0.12 eV per atom below measured enthalpies on average without the coupling, and 0.03 below with it.", "The hull is built from a list of measured and predicted phases of these elements, in the same method. Most of those were relaxed by a learned potential and then loosely by DFT, which in a few left the potential's cell as it was.", "Without spin–orbit coupling, which lowers free atoms of Tl, Pb, Bi and Po, the cohesive energy is too high.", "A label such as Cl1 counts that element's sites, in the structure's order.", "The formation energy is relative to bcc Na, fcc Ca, fcc Pb and Cl₂ molecules.", "Our list of phases has no other structure of this formula, so none was compared.", "Its gap is called direct or indirect in the zone of the magnetic cell, which is twice as large as the crystal's primitive cell and folds its bands.", "r²SCAN+rVV10 can choose the wrong magnetic order, or give one to a crystal that really has none."], "caution": "Some of these results are doubtful; see the notes after them.", "values": {"formation_energy_eV_per_atom": -2.078, "energy_above_hull_meV_per_atom": 68, "cohesive_energy_eV_per_atom": 3.67, "band_gap_eV": 0.28, "gap_is_direct": false, "least_direct_gap_eV": 0.36, "density_g_per_cm3": 3.0, "volume_Å3_per_atom": 27.38, "magnetic_order": "antiferromagnetic", "kind_of_order_is_decided_in_this_method": true, "net_moment_μB_per_formula_unit": 0.0, "formation_energy_with_spin_orbit_eV_per_atom": -2.054, "band_gap_with_spin_orbit_eV": 0.29, "dimensions_of_bonding": 3, "is_polar": false, "nearest_neighbours_Å": {"Ca–Cl": 2.68, "Pb–Cl": 2.69, "Na–Cl": 2.73}, "neighbours": {"Na": "6 Cl (2 at 2.73 and 4 at 2.79 Å) [NaCl₆ octahedron, angles 81 to 99°]", "Ca": "6 Cl (2 at 2.68, 2 at 2.75 and 2 at 2.77 Å) [CaCl₆ octahedron, angles 80 to 98°]", "Pb": "6 Cl (4 at 2.69 and 2 at 2.77 Å) [PbCl₆ octahedron, angles 84 to 96°]", "Cl1": "2 Ca at 2.68 Å and 1 Na at 2.73 Å", "Cl2": "1 Pb at 2.77 Å and 2 Ca at 2.77 Å", "Cl3": "1 Pb at 2.69 Å, 1 Ca at 2.75 Å and 1 Na at 2.79 Å"}, "shortest_distances_of_other_pairs_Å": {"Ca–Ca": 3.98}, "lowest_mixture_of_other_formulas": [{"formula": "CaCl2", "space_group": "Pbca", "share_of_atoms": 0.5, "formation_energy_eV_per_atom": -2.808, "structure_is_by_analogy": true}, {"formula": "PbCl2", "space_group": "Pnma", "share_of_atoms": 0.25, "formation_energy_eV_per_atom": -1.464, "structure_is_from": "the Materials Project"}, {"formula": "NaCl", "space_group": "Fm-3m", "share_of_atoms": 0.167, "formation_energy_eV_per_atom": -2.147, "structure_is_from": "the Materials Project"}, {"formula": "Cl2", "space_group": "Cmce", "share_of_atoms": 0.083, "formation_energy_eV_per_atom": -0.207, "structure_is_from": "the Materials Project"}], "energy_above_that_mixture_meV_per_atom": 68}, "structure": {"cell": {"a": 6.154, "b": 8.235, "c": 6.484, "beta": 90.14}, "sites": [["Na", "1a", 0, 0, 0], ["Ca", "2l", 0.5, 0.2417, 0.5], ["Pb", "1b", 0, 0.5, 0], ["Cl", "2m", 0.2642, 0, 0.3386], ["Cl", "2n", 0.2568, 0.5, 0.3506], ["Cl", "4o", 0.2444, 0.2574, 0.8462]], "relaxed_in": "r²SCAN+rVV10", "before_relaxation": {"source": "a calculated one from the Alexandria database", "space_group": "P2/m", "cell": {"a": 6.337, "b": 8.439, "c": 6.579, "beta": 90.15}, "sites": [["Na", "1a", 0, 0, 0], ["Ca", "2l", 0.5, 0.2413, 0.5], ["Pb", "1b", 0, 0.5, 0], ["Cl", "2m", 0.2835, 0, 0.3287], ["Cl", "2n", 0.2748, 0.5, 0.3371], ["Cl", "4o", 0.2293, 0.2584, 0.8319]]}}, "notes_on_the_results": {"notes": ["Through its 6 Cl, Na shares edges with 2 Pb, and corners with 8 Ca. Through its 6 Cl, Ca shares edges with 2 Ca, and corners with 4 Na and 4 Pb. Through its 6 Cl, Pb shares edges with 2 Na, and corners with 8 Ca.", "The CaCl₂ in the mixture lies 10 meV per atom below a measured form, which is in space group Pnnm (COD 1011280).", "Spin–orbit coupling changes the gap by at most a third, and on average narrows the direct gaps by under a third of the least one, so the bands are taken not to be inverted by it.", "In r²SCAN+rVV10, a gap as narrow as this crystal's is often half the real one, or less.", "By the formula's charges, its Pb has a partly filled s shell, so in the real crystal those ions may split into two valences, and have no moments. In our tests the lowest forms of BaBiO₃, SrBiO₃ and BiO₂ had two Bi sites and no moments."], "on_the_method": {"known_error": "On compounds with a large volume per atom in our tests, it missed measured formation enthalpies by 0.06 eV per atom and volumes by 1.7% on average. Its competing phases and elements may have used any of our builds. Put on one zero, their energies agreed within 0.13 meV per atom in nine of ten, but about one magnetic run in fifty ended in another state."}}, "run_times": {"relaxation_and_ground_state": ["The learned potential PET-MAD, first guess at the structure, which DFT may not use (12 atoms): 9 s on 4 vCPUs (AMD EPYC).", "r²SCAN+rVV10 single point, 2 runs (12 atoms): 16 s (60 k-points, light settings) and 48 s (36 k-points, spin-polarised) on 4 vCPUs (Intel Xeon).", "r²SCAN+rVV10 single point, 15 runs (spin-polarised): from 8 s (12 atoms, 72 k-points, light settings) to 47 s (24 atoms, 128 k-points) on 16 vCPUs (Intel Xeon), summing to 4.0 min.", "r²SCAN+rVV10 relaxation (12 atoms, 108 k-points, spin-polarised, 5 steps): 21 s on 16 vCPUs (Intel Xeon).", "r²SCAN+rVV10 single point with band energies, 4 runs (24 atoms, spin-polarised): from 34 s (16 k-points, bands at 13 k-points) to 2.4 min (128 k-points, bands at 93 k-points) on 16 vCPUs (Intel Xeon), summing to 5.4 min.", "r²SCAN+rVV10+SOC single point with band energies, 2 runs (24 atoms, 16 k-points): 64 s (bands at 13 k-points) and 71 s (with a search for the band edges over many further k-points) on 16 vCPUs (Intel Xeon).", "Together these used 3.3 vCPU-hours."]}}